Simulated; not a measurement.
{"formula": "ZrCu2Zn", "space_group": "Fm-3m", "property": "relaxed structure and formation energy", "method": {"name": "r²SCAN", "program": "dft", "known_error": "On alloys and other crystals with few anions or none in our tests, it missed measured formation enthalpies by 0.05 eV per atom and volumes by 1.5% on average."}, "notes": ["A learned potential took the relaxation's first steps, and DFT finished it. No distortion of lower symmetry was looked for, except any that an order of spins or orbitals brings, so the crystal may be unstable against one.", "The hull is built from a list of measured and predicted phases of these elements, in the same method. Most of those were relaxed by a learned potential and then loosely by DFT, which in a few left the potential's cell as it was.", "In our tests the cohesive energies of 22 transition metals missed by 0.4 eV per atom on average, and a compound carries its elements' errors in proportion.", "The states at the Fermi level are averaged over about 0.1 eV.", "The formation energy is relative to ω-Zr (lower in r²SCAN than its usual form), fcc Cu and hcp Zn."], "structure": {"cell": {"a": 6.16}, "sites": [["Zr", "4a", 0, 0, 0], ["Cu", "8c", 0.25, 0.25, 0.25], ["Zn", "4b", 0.5, 0.5, 0.5]], "relaxed_in": "r²SCAN", "before_relaxation": {"source": "a measured one from the Crystallography Open Database", "space_group": "Fm-3m", "cell": {"a": 6.18}, "sites": [["Zr", "4a", 0, 0, 0], ["Cu", "8c", 0.25, 0.25, 0.25], ["Zn", "4b", 0.5, 0.5, 0.5]]}}, "values": {"formation_energy_eV_per_atom": -0.248, "energy_above_hull_meV_per_atom": 0, "cohesive_energy_eV_per_atom": 3.99, "band_gap_eV": 0.0, "states_at_fermi_level_per_eV_per_atom": 0.31, "unenhanced_sommerfeld_coefficient_mJ_per_K2_per_mol_of_atoms": 0.73, "density_g_per_cm3": 8.06, "volume_Å3_per_atom": 14.61, "magnetic_order": "none", "dimensions_of_bonding": 3, "is_polar": false, "nearest_neighbours_Å": {"Cu–Zn": 2.67, "Zr–Cu": 2.67}, "neighbours": {"Zr": "8 Cu at 2.67 Å and 6 Zn at 3.08 Å", "Cu": "4 Zr at 2.67 Å, 4 Zn at 2.67 Å and 6 Cu at 3.08 Å", "Zn": "8 Cu at 2.67 Å and 6 Zr at 3.08 Å"}, "lowest_mixture_of_other_formulas": [{"formula": "Zr14Cu51", "space_group": "P-6", "share_of_atoms": 0.609, "formation_energy_eV_per_atom": -0.176, "structure_is_from": "the Materials Project"}, {"formula": "ZrZn2", "space_group": "Fd-3m", "share_of_atoms": 0.3, "formation_energy_eV_per_atom": -0.374, "structure_is_from": "the Materials Project"}, {"formula": "Zr6Cu7Zn16", "space_group": "Fm-3m", "share_of_atoms": 0.091, "formation_energy_eV_per_atom": -0.281, "structure_is_from": "the Materials Project"}], "energy_above_that_mixture_meV_per_atom": -3}, "measured": ["Measured at an unlisted temperature: a = 6.180 Å (Monatshefte für Chemie 98, 408, 1967; COD 1524552). The relaxed volume is 1.0% smaller.", "Measured: volume 14.75 Å³/atom (diffraction)."], "notes_on_the_results": {"notes": ["Another structure of this formula, one from OQMD in space group P6_3/mmc, lies 12 meV per atom above the crystal.", "The relaxed crystal is itself among the listed phases, one from the Materials Project, and the Materials Project or the COD lists a sample in its space group.", "No lower state came from starting with parallel spins."]}, "run_times": {"relaxation_and_ground_state": ["r²SCAN single point, 4 runs (4 atoms): from 2 s (8×8×8 k-mesh, light settings) to 11 s (6×6×6 k-mesh, spin-polarised) on 4 vCPUs, summing to 28 s.", "r²SCAN relaxation, 2 runs (4 atoms): 10 s (9×9×9 k-mesh, 3 steps) and 38 s (15×15×15 k-mesh, 4 steps) on 4 vCPUs (Intel Xeon).", "r²SCAN single point with band energies (4 atoms, 9×9×9 k-mesh, bands at 132 k-points): 5 s on 4 vCPUs (Intel Xeon 6975P-C).", "Together these used 5.4 vCPU-minutes."]}}